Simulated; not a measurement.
{"formula": "BeGeAsP", "space_group": "Cc", "property": "surface energy and band edges", "of": {"face": "(0 0 1)", "terminations": ["BeGe, with AsP at 1.33 Å beneath it as cut", "AsP, with BeGe at 1.33 Å beneath it as cut"]}, "method": {"name": "r²SCAN on a slab", "program": "dft"}, "notes": ["The cut breaks 3.6 Be–As (2.26 Å), 3.6 Be–P (2.17 Å), 3.6 Ge–As (2.42 Å) and 3.6 Ge–P (2.34 Å) bonds per nm², for the two new faces together.", "The slab's two sides differ, so its energy and stress are their means, and any pair of numbers is in the order of the terminations.", "The slab is bare and stoichiometric. A learned potential (PET-OMat) chose its cut."], "caution": "Some of these results are doubtful; see the notes after them.", "structure": {"cell": {"a": 7.485, "b": 7.485, "c": 6.491, "beta": 125.17}, "sites": [["Be", "4a", 0, 0.1336, 0], ["Ge", "4a", 0.0134, 0.3802, 0.5], ["As", "4a", 0.1179, 0.1106, 0.7502], ["P", "4a", 0.1448, 0.3625, 0.2499]], "relaxed_in": "r²SCAN", "starting_structure": "a calculated one from the Open Quantum Materials Database", "slab": {"atoms": 32, "thickness_A": 21.2, "surface_cell": {"a": 5.29, "b": 5.29, "gamma": 90.0}}}, "values": {"mean_surface_energy_J_per_m2": null, "ionisation_energy_eV": null, "electron_affinity_eV": null}, "ground_state": {"method": "r²SCAN", "program": "dft", "energy_above_hull_meV_per_atom": 3, "magnetic_order": "none"}, "notes_on_the_results": {"notes": ["As cut, the slab has an electric field inside, from a polar cut or from charge that passes between its sides, and it wasn't relaxed. Another termination of this face needn't have one. Such a field tilts a slab's levels, and makes its energy depend on its thickness. So its figures are unreliable, and none is given as a value.", "The remaining notes are on the crystal's structure and ground state.", "At its size, the gap in r²SCAN is typically 20 to 40% too narrow, by our tests, and can be under half the real one."], "on_the_method": {"known_error": "None applies, since it gives no value."}}, "run_times": {"this_property": ["The learned potential PET-OMat, first guess at the structure, which DFT may not use (8 atoms): 9 s on 4 vCPUs (Intel Xeon).", "The learned potential PET-OMat, screening and relaxations of candidate slabs, 3 runs (at most 128 atoms): from 49 s (1 face) to 2.8 min (14 faces) on 16 vCPUs, summing to 4.7 min.", "r²SCAN relaxation in a fixed cell, 2 runs (24 atoms, 16 k-points, cell with vacuum, 4 steps): 95 s to 1.7 min each on 4 vCPUs.", "r²SCAN single point, 4 runs: from 19 s (8 atoms, 225 k-points) to 97 s (24 atoms, 25 k-points, cell with vacuum) on 4 vCPUs, summing to 3.8 min.", "r²SCAN relaxation in a fixed cell, 9 runs (cell with vacuum): from 22 s (24 atoms, 20 k-points, 7 steps) to 1.9 min (80 atoms, 12 k-points, 8 steps) on 16 vCPUs (AMD EPYC), summing to 8.4 min.", "r²SCAN single point, 22 runs: from 12 s (24 atoms, 16 k-points, cell with vacuum) to 4.2 min (80 atoms, 54 k-points, cell with vacuum) on 16 vCPUs, summing to 20 min.", "r²SCAN single point, 4 runs: from 15 s (8 atoms, 252 k-points) to 20 s (8 atoms, 240 k-points) on 4 vCPUs (AMD EPYC), summing to 74 s.", "r²SCAN single point with band energies, 4 runs (cell with vacuum): from 52 s (40 atoms, 25 k-points, bands at 20 k-points) to 2.3 min (80 atoms, 15 k-points, bands at 17 k-points) on 16 vCPUs (AMD EPYC), summing to 5.7 min.", "r²SCAN single point with band energies, 2 runs (8 atoms, bands at 1 k-point): 9 s (5×5×5 k-mesh) and 11 s (128 k-points) on 4 vCPUs (AMD EPYC).", "HSE06 single point with band energies (8 atoms, 5×5×5 k-mesh, bands at 4 k-points): 21 s on 16 vCPUs (AMD EPYC).", "HSE06 single point, 5 runs (cell with vacuum): from 33 s (24 atoms, 9 k-points) to 2.9 min (24 atoms, 16 k-points) on 16 vCPUs, summing to 8.8 min.", "Together these used 13 vCPU-hours.", "These runs were for 6 cuts of its faces together."]}}